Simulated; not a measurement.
{"formula": "RbNa2AcBr6", "space_group": "R3", "property": "refractive index and optical absorption", "method": {"name": "r²SCAN+rVV10 by independent particles, moved to HSE06's gap, without excitons, local fields, phonons or spin–orbit coupling", "program": "dft", "known_error": "In our tests on 54 crystals with direct gaps over 1.2 eV, it missed the refractive index measured below the gap by 3% on average, while Abbe numbers were about a quarter too high, and absorption near the edge was often only half the measured."}, "notes": ["The onsets rest on HSE06's gap, which is too narrow in such halides, and leave out excitons, which lower a real edge and so take back part of that error. In our tests on five, that gap lay from 1.5 eV under the measured edge of absorption to 0.3 above it.", "The remaining notes are on the crystal's structure and ground state.", "The gap of a halide in r²SCAN+rVV10 is typically 25 to 35% too narrow, by our tests.", "With spin–orbit coupling a gap in r²SCAN+rVV10 is usually too narrow, so it needn't be nearer the real one than the gap without."], "caution": "Some of these results are doubtful; see the notes after them.", "structure": {"cell": {"a": 7.711, "c": 20.289}, "sites": [["Rb", "3a", 0, 0, 0], ["Na", "3a", 0, 0, 0.2118], ["Na", "3a", 0, 0, 0.7221], ["Ac", "3a", 0, 0, 0.5224], ["Br", "9b", 0.0305, 0.3421, 0.7932], ["Br", "9b", 0.0891, 0.7437, 0.2912]], "relaxed_in": "r²SCAN+rVV10", "starting_structure": "a calculated one from the Alexandria database"}, "values": {"refractive_index_at_long_wavelengths": 1.72, "electronic_permittivity": 2.95, "refractive_index_at_589_nm": 1.75, "refractive_index_at_589_nm_by_polarisation": {"across c": 1.75, "along c": 1.74}, "birefringence_at_long_wavelengths": 0.008, "birefringence_at_589_nm": 0.008, "abbe_number": 34, "onset_of_direct_absorption_at_1_per_μm_eV": 5.64, "onset_above_band_gap_eV": 0.05, "onset_of_direct_absorption_at_10_per_μm_eV": 6.16, "direct_absorption_at_589_nm_per_μm": 0, "efficiency_of_an_ideal_solar_cell_0.5_μm_thick_by_direct_absorption_percent": 0.0}, "ground_state": {"method": "r²SCAN+rVV10", "program": "dft", "energy_above_hull_meV_per_atom": 74, "magnetic_order": "none"}, "notes_on_the_results": {"notes": ["Every transition is moved up by 0.60 eV, which makes the least direct gap 5.62 eV, as in HSE06. The band gap in HSE06 is 5.58 eV, and without phonons nothing is absorbed between the two.", "The transition across r²SCAN+rVV10's least direct gap, at Γ, is allowed: its Kane energy 2|p|²/m is 6.05 eV, as a mean over polarisations (5.3 across c and 7.6 along c). That is summed over the 3 transitions within about 0.03 eV of the lowest.", "The polarisations' onsets lie close together: their spread, from where one reaches 1 per μm to where all do, is 0.01 eV.", "Up to 13 eV, the mean ε₂, smoothed by 0.1 eV, has peaks of 3.2 at 6.8 eV and 4.9 at 8.1 eV.", "Spin–orbit coupling, which is left out, narrows the least direct gap by 0.18 eV, and may move the onsets by as much."]}, "run_times": {"this_property": ["HSE06 single point with band energies (10 atoms, 16 k-points, bands at 2 k-points): 38 s on 16 vCPUs (Intel Xeon).", "r²SCAN+rVV10 single point with independent-particle optics, 2 runs (10 atoms, 4×4×4 k-mesh): 52 s (1 k-point for the optics, 45 empty bands) and 5.4 min (72 empty bands, k·p interpolation between the k-points) on 4 vCPUs (AMD EPYC).", "Together these used 35 vCPU-minutes."]}}